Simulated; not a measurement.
{"formula": "PtCuAu2", "space_group": "P4/mmm", "property": "orbital make-up of the electronic states", "method": {"name": "r²SCAN, with Löwdin's projections of the states", "program": "our DFT code", "known_error": "In our tests on 61 crystals, our DFT code and VASP agreed within 0.05 eV on a centre and 1 point on a share nine times in ten, but another choice of orbitals often changes a share by 10 to 60% of itself, and typically moves a centre by 0.1 eV, or by 0.3 for an early metal's d and 0.7 for a metal's p."}, "notes": ["Our DFT code projects the states on free atoms' orbitals, made orthogonal by Löwdin's method, and our own script averages over energy, so counts and shares are approximate.", "A shell's centre is the mean energy of the middle 80% of its filled states, over all its element's atoms, and its marks are the means around their 10% and 90% points. Its count includes its share of the bonds, so a formally empty shell has one too.", "Energies are from the Fermi level, and states are counted down to −12 eV. A shell may have gaps between its marks, so its centre is a mean and needn't be a level. Weight in a distant band can pull a mark far out, and the centre too.", "Densities of states are of both spins, and are converged to about 5%, except beside narrow peaks and in dips. Those at the Fermi level are averaged over about 0.1 eV, so beside a steep edge they take in its tail.", "The rest of the states lies in shells that aren't named, such as most elements' outer s, or in no orbital, as between the atoms. Most metals' empty p shells aren't projected on, so their neighbours' counts and shares take in part of that weight.", "These states are calculated without spin–orbit coupling, which would split Au 5d and Pt 5d."], "structure": {"cell": {"a": 3.963, "c": 3.955}, "sites": [["Pt", "1a", 0, 0, 0], ["Cu", "1c", 0.5, 0.5, 0], ["Au", "2e", 0, 0.5, 0.5]], "relaxed_in": "r²SCAN", "starting_structure": "a calculated one from the Alexandria database"}, "values": {"filled_shells": {"Pt 5d": {"electrons_per_atom": 9.2, "centre_eV": -2.53, "lower_mark_eV": -5.6, "upper_mark_eV": -0.8}, "Cu 3d": {"electrons_per_atom": 9.8, "centre_eV": -2.07, "lower_mark_eV": -3.7, "upper_mark_eV": -1.1}, "Au 5d": {"electrons_per_atom": 9.7, "centre_eV": -4.39, "lower_mark_eV": -6.2, "upper_mark_eV": -1.7}}, "states_at_the_fermi_level_per_eV_per_atom": 0.48, "mean_states_per_eV_per_atom_in_ranges_from_the_fermi_level": {"−1.5 to 0 eV": 1.33, "−0.3 to 0 eV": 0.47, "0 to 0.3 eV": 0.37, "0 to 1.5 eV": 0.23}, "shares_at_the_fermi_level_percent": {"Pt 5d": 29, "Au 5d": 21, "Cu 3d": 11, "the rest": 39}, "states_at_the_fermi_level_per_eV_per_atom_of_its_element": {"Pt 5d": 0.55, "Cu 3d": 0.22, "Au 5d": 0.2}}, "ground_state": {"method": "r²SCAN", "program": "our DFT code", "energy_above_hull_meV_per_atom": 56, "magnetic_order": "none"}, "notes_on_the_results": {"notes": ["Within 1.5 eV of the Fermi level the density of states, per eV and atom and averaged over about 0.1 eV, is highest (2.69) at the lower end of that range. Within 1.5 eV of the Fermi level it is lowest (0.17) at +1.10 eV."]}, "run_times": {"this_property": ["Our DFT code, r²SCAN single point with density of states (4 atoms, 9×9×9 k-mesh, 17×17×17 k-mesh for the density of states): 22 s on 4 vCPUs (AMD EPYC)."]}}